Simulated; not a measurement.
{"series": "ZrO2 with 1 X on cation sites and 1 Nb on cation sites, in a cell of 32 formula units, stress-free", "what_changes": "the element X", "about": "These values are gathered from the members' own records, and the series may have further members that aren't given here. A pair of members is compared in the methods that have both. The methods disagree on it if two put it in opposite orders, each by more than any stated margin, and it's otherwise too close to tell if one is within that margin. Signs are counted likewise. A percentage is null where the mean size is within the margin. Agreement between methods doesn't show that they're right.", "quantities": [{"quantity": "the monoclinic (P2₁/c) phase's energy over the polar phase's, in meV per formula unit", "methods_and_checks": ["DFT, from structures that the learned potential PET-MAD proposed. Each semilocal functional has its own relaxations, and any other method is a single point on those of r²SCAN+rVV10. The nearest checks against measurements follow, for r²SCAN+rVV10. The tetragonal phase's energy over the monoclinic's at 0 K, against the heats of that change in hot HfO2 and ZrO2: 28% too high on 2 values (mark 30%); the change is 98% off. This missed our marks. Whether the dopants with which one lab found a high remanent polarisation (Y, La, Sr, Ba, Nd, Sm and Er) favour polar over monoclinic HfO2, at 6.25%, more than those with a low one (Al, Ga, In, Mg, Co and Ni): 42 of 42 pairs go the right way. This met our marks. The order within either group wasn't tested. Which way HfO2's phases move with more Y, Sr, Ba, Mg or Ce, against experiment: 5 of 6 go the right way. This met our marks. The wrong one is Mg's."], "members": [{"member": "Ga", "r²SCAN+rVV10": -34.0, "r²SCAN": -49.4, "PBEsol": -51.8, "LDA": -39.5, "HSE06": -61.1}, {"member": "In", "r²SCAN+rVV10": -31.6, "r²SCAN": -47.4, "PBEsol": -49.6, "LDA": -36.8, "HSE06": -58.8}, {"member": "Sc", "r²SCAN+rVV10": -35.1, "r²SCAN": -51.0, "PBEsol": -53.4, "LDA": -40.5, "HSE06": -62.5}, {"member": "Y", "r²SCAN+rVV10": -31.3, "r²SCAN": -46.9, "PBEsol": -49.7, "LDA": -36.9, "HSE06": -58.1}, {"member": "La", "r²SCAN+rVV10": -25.3, "r²SCAN": -40.2, "PBEsol": -43.4, "LDA": -30.8, "HSE06": -50.6}, {"member": "Gd", "r²SCAN+rVV10": -30.0, "r²SCAN": -45.4, "PBEsol": -48.4, "LDA": -35.7, "HSE06": -56.5}, {"member": "Lu", "r²SCAN+rVV10": -32.7, "r²SCAN": -48.5, "PBEsol": -51.2, "LDA": -38.4, "HSE06": -59.6}], "agreement": {"margin": 2.0, "all methods": {"on_each_member's_sign": {"agree": 7, "disagree": 0}, "on_each_pair's_order": {"agree": 13, "disagree": 0, "too_close_to_tell": 8}}, "r²SCAN against r²SCAN+rVV10": {"on_each_member's_sign": {"agree": 7, "disagree": 0}, "on_each_pair's_order": {"agree": 13, "disagree": 0, "too_close_to_tell": 8}, "mean_difference": -15.5, "mean_absolute_difference_as_percent_of_the_mean_size": 49.5, "mean_absolute_difference_in_changes_between_members_as_percent_of_their_mean_size": 10.8}, "PBEsol against r²SCAN+rVV10": {"on_each_member's_sign": {"agree": 7, "disagree": 0}, "on_each_pair's_order": {"agree": 14, "disagree": 0, "too_close_to_tell": 7}, "mean_difference": -18.2, "mean_absolute_difference_as_percent_of_the_mean_size": 58.0, "mean_absolute_difference_in_changes_between_members_as_percent_of_their_mean_size": 8.2}, "LDA against r²SCAN+rVV10": {"on_each_member's_sign": {"agree": 7, "disagree": 0}, "on_each_pair's_order": {"agree": 14, "disagree": 0, "too_close_to_tell": 7}, "mean_difference": -5.51, "mean_absolute_difference_as_percent_of_the_mean_size": 17.5, "mean_absolute_difference_in_changes_between_members_as_percent_of_their_mean_size": 5.7}, "HSE06 against r²SCAN+rVV10": {"on_each_member's_sign": {"agree": 7, "disagree": 0}, "on_each_pair's_order": {"agree": 14, "disagree": 0, "too_close_to_tell": 7}, "mean_difference": -26.7, "mean_absolute_difference_as_percent_of_the_mean_size": 85.1, "mean_absolute_difference_in_changes_between_members_as_percent_of_their_mean_size": 20.6}}}, {"quantity": "the tetragonal (P4₂/nmc) phase's energy over the polar phase's, in meV per formula unit", "methods_and_checks": ["DFT, from structures that the learned potential PET-MAD proposed. Each semilocal functional has its own relaxations, and any other method is a single point on those of r²SCAN+rVV10. The nearest checks against measurements follow, for r²SCAN+rVV10. The tetragonal phase's energy over the monoclinic's at 0 K, against the heats of that change in hot HfO2 and ZrO2: 28% too high on 2 values (mark 30%); the change is 98% off. This missed our marks. Whether the dopants with which one lab found a high remanent polarisation (Y, La, Sr, Ba, Nd, Sm and Er) favour polar over monoclinic HfO2, at 6.25%, more than those with a low one (Al, Ga, In, Mg, Co and Ni): 42 of 42 pairs go the right way. This met our marks. The order within either group wasn't tested. Which way HfO2's phases move with more Y, Sr, Ba, Mg or Ce, against experiment: 5 of 6 go the right way. This met our marks. The wrong one is Mg's."], "members": [{"member": "Ga", "r²SCAN+rVV10": 8.9, "r²SCAN": 11.8, "PBEsol": 10.3, "LDA": -4.4, "HSE06": 13.6}, {"member": "In", "r²SCAN+rVV10": 25.7, "r²SCAN": 28.1, "PBEsol": 25.6, "LDA": 12.4, "HSE06": 29.3}, {"member": "Sc", "r²SCAN+rVV10": 25.7, "r²SCAN": 28.6, "PBEsol": 25.6, "LDA": 11.4, "HSE06": 29.6}, {"member": "Y", "r²SCAN+rVV10": 20.0, "r²SCAN": 23.3, "PBEsol": 20.2, "LDA": 5.1, "HSE06": 24.5}, {"member": "La", "r²SCAN+rVV10": 19.0, "r²SCAN": 21.9, "PBEsol": 18.7, "LDA": 4.6, "HSE06": 23.3}, {"member": "Gd", "r²SCAN+rVV10": 19.5, "r²SCAN": 22.7, "PBEsol": 19.7, "LDA": 4.8, "HSE06": 23.7}, {"member": "Lu", "r²SCAN+rVV10": 22.6, "r²SCAN": 25.8, "PBEsol": 22.8, "LDA": 8.2, "HSE06": 26.5}], "agreement": {"margin": 2.0, "all methods": {"on_each_member's_sign": {"agree": 6, "disagree": 1}, "on_each_pair's_order": {"agree": 16, "disagree": 0, "too_close_to_tell": 5}}, "r²SCAN against r²SCAN+rVV10": {"on_each_member's_sign": {"agree": 7, "disagree": 0}, "on_each_pair's_order": {"agree": 17, "disagree": 0, "too_close_to_tell": 4}, "mean_difference": 2.97, "mean_absolute_difference_as_percent_of_the_mean_size": 14.7, "mean_absolute_difference_in_changes_between_members_as_percent_of_their_mean_size": 5.4}, "PBEsol against r²SCAN+rVV10": {"on_each_member's_sign": {"agree": 7, "disagree": 0}, "on_each_pair's_order": {"agree": 17, "disagree": 0, "too_close_to_tell": 4}, "mean_difference": 0.214, "mean_absolute_difference_as_percent_of_the_mean_size": 1.8, "mean_absolute_difference_in_changes_between_members_as_percent_of_their_mean_size": 9.0}, "LDA against r²SCAN+rVV10": {"on_each_member's_sign": {"agree": 6, "disagree": 1}, "on_each_pair's_order": {"agree": 17, "disagree": 0, "too_close_to_tell": 4}, "mean_difference": -14.2, "mean_absolute_difference_as_percent_of_the_mean_size": 70.2, "mean_absolute_difference_in_changes_between_members_as_percent_of_their_mean_size": 11.5}, "HSE06 against r²SCAN+rVV10": {"on_each_member's_sign": {"agree": 7, "disagree": 0}, "on_each_pair's_order": {"agree": 16, "disagree": 0, "too_close_to_tell": 5}, "mean_difference": 4.16, "mean_absolute_difference_as_percent_of_the_mean_size": 20.6, "mean_absolute_difference_in_changes_between_members_as_percent_of_their_mean_size": 7.3}}}, {"quantity": "the polar phase's gap, in eV", "methods_and_checks": ["DFT, from structures that the learned potential PET-MAD proposed. Each semilocal functional has its own relaxations, and any other method is a single point on those of r²SCAN+rVV10. The gap counts a defect's level. The nearest checks against measurements follow. The HSE06 gap, against a film of Hf0.5Zr0.5O2: 6% too high on 1 value (mark 10%). This met our marks."], "members": [{"member": "Ga", "r²SCAN+rVV10": 3.54, "r²SCAN": 3.56, "PBEsol": 3.13, "LDA": 3.13, "HSE06": 4.64}, {"member": "In", "r²SCAN+rVV10": 3.57, "r²SCAN": 3.58, "PBEsol": 3.14, "LDA": 3.16, "HSE06": 4.66}, {"member": "Sc", "r²SCAN+rVV10": 3.56, "r²SCAN": 3.57, "PBEsol": 3.14, "LDA": 3.15, "HSE06": 4.65}, {"member": "Y", "r²SCAN+rVV10": 3.57, "r²SCAN": 3.58, "PBEsol": 3.15, "LDA": 3.16, "HSE06": 4.66}, {"member": "La", "r²SCAN+rVV10": 3.55, "r²SCAN": 3.57, "PBEsol": 3.13, "LDA": 3.13, "HSE06": 4.64}, {"member": "Gd", "r²SCAN+rVV10": 3.57, "r²SCAN": 3.58, "PBEsol": 3.15, "LDA": 3.16, "HSE06": 4.66}, {"member": "Lu", "r²SCAN+rVV10": 3.56, "r²SCAN": 3.57, "PBEsol": 3.14, "LDA": 3.15, "HSE06": 4.66}], "agreement": {"margin": 0.03, "all methods": {"on_each_member's_sign": {"agree": 7, "disagree": 0}, "on_each_pair's_order": {"agree": 0, "disagree": 0, "too_close_to_tell": 21}}, "r²SCAN against r²SCAN+rVV10": {"on_each_member's_sign": {"agree": 7, "disagree": 0}, "on_each_pair's_order": {"agree": 0, "disagree": 0, "too_close_to_tell": 21}, "mean_difference": 0.0129, "mean_absolute_difference_as_percent_of_the_mean_size": 0.4, "mean_absolute_difference_in_changes_between_members_as_percent_of_their_mean_size": null}, "PBEsol against r²SCAN+rVV10": {"on_each_member's_sign": {"agree": 7, "disagree": 0}, "on_each_pair's_order": {"agree": 0, "disagree": 0, "too_close_to_tell": 21}, "mean_difference": -0.42, "mean_absolute_difference_as_percent_of_the_mean_size": 11.8, "mean_absolute_difference_in_changes_between_members_as_percent_of_their_mean_size": null}, "LDA against r²SCAN+rVV10": {"on_each_member's_sign": {"agree": 7, "disagree": 0}, "on_each_pair's_order": {"agree": 0, "disagree": 0, "too_close_to_tell": 21}, "mean_difference": -0.411, "mean_absolute_difference_as_percent_of_the_mean_size": 11.6, "mean_absolute_difference_in_changes_between_members_as_percent_of_their_mean_size": null}, "HSE06 against r²SCAN+rVV10": {"on_each_member's_sign": {"agree": 7, "disagree": 0}, "on_each_pair's_order": {"agree": 0, "disagree": 0, "too_close_to_tell": 21}, "mean_difference": 1.09, "mean_absolute_difference_as_percent_of_the_mean_size": 30.7, "mean_absolute_difference_in_changes_between_members_as_percent_of_their_mean_size": null}}}, {"quantity": "the barrier to uniform reversal by the tetragonal structure, in meV per formula unit", "methods_and_checks": ["DFT, from structures that the learned potential PET-MAD proposed. Each semilocal functional has its own relaxations, and any other method is a single point on those of r²SCAN+rVV10. A barrier is its top over the starting state, so it leaves out the larger climb from any lower structure on the way. Barriers have no measured values. The nearest checks against measurements follow, for r²SCAN+rVV10. The steepest slope of a uniform reversal's energy against its polarisation, on the route where it's least, against the coercive fields along c of (111) HfO2 films with Ce, Y or Zr: 7.7 times as large on 5 values (mark 50%). This missed our marks. Films switch by nuclei and moving walls."], "members": [{"member": "Ga", "r²SCAN+rVV10": 27.3, "r²SCAN": 25.2, "PBEsol": 28.0, "LDA": 27.3, "HSE06": 25.1}, {"member": "In", "r²SCAN+rVV10": 39.4, "r²SCAN": 37.3, "PBEsol": 39.0, "LDA": 37.8, "HSE06": 37.3}, {"member": "Sc", "r²SCAN+rVV10": 40.7, "r²SCAN": 38.8, "PBEsol": 40.5, "LDA": 39.1, "HSE06": 38.8}, {"member": "Y", "r²SCAN+rVV10": 37.1, "r²SCAN": 35.4, "PBEsol": 37.1, "LDA": 35.3, "HSE06": 35.4}, {"member": "La", "r²SCAN+rVV10": 35.2, "r²SCAN": 33.5, "PBEsol": 34.8, "LDA": 33.2, "HSE06": 33.7}, {"member": "Gd", "r²SCAN+rVV10": 36.5, "r²SCAN": 34.8, "PBEsol": 36.5, "LDA": 34.7, "HSE06": 34.7}, {"member": "Lu", "r²SCAN+rVV10": 39.2, "r²SCAN": 37.4, "PBEsol": 39.1, "LDA": 37.4, "HSE06": 37.1}], "agreement": {"margin": 2.0, "all methods": {"on_each_member's_sign": {"agree": 7, "disagree": 0}, "on_each_pair's_order": {"agree": 13, "disagree": 0, "too_close_to_tell": 8}}, "r²SCAN against r²SCAN+rVV10": {"on_each_member's_sign": {"agree": 7, "disagree": 0}, "on_each_pair's_order": {"agree": 13, "disagree": 0, "too_close_to_tell": 8}, "mean_difference": -1.86, "mean_absolute_difference_as_percent_of_the_mean_size": 5.1, "mean_absolute_difference_in_changes_between_members_as_percent_of_their_mean_size": 4.3}, "PBEsol against r²SCAN+rVV10": {"on_each_member's_sign": {"agree": 7, "disagree": 0}, "on_each_pair's_order": {"agree": 13, "disagree": 0, "too_close_to_tell": 8}, "mean_difference": -0.0571, "mean_absolute_difference_as_percent_of_the_mean_size": 0.7, "mean_absolute_difference_in_changes_between_members_as_percent_of_their_mean_size": 8.4}, "LDA against r²SCAN+rVV10": {"on_each_member's_sign": {"agree": 7, "disagree": 0}, "on_each_pair's_order": {"agree": 15, "disagree": 0, "too_close_to_tell": 6}, "mean_difference": -1.51, "mean_absolute_difference_as_percent_of_the_mean_size": 4.2, "mean_absolute_difference_in_changes_between_members_as_percent_of_their_mean_size": 12.9}, "HSE06 against r²SCAN+rVV10": {"on_each_member's_sign": {"agree": 7, "disagree": 0}, "on_each_pair's_order": {"agree": 13, "disagree": 0, "too_close_to_tell": 8}, "mean_difference": -1.9, "mean_absolute_difference_as_percent_of_the_mean_size": 5.2, "mean_absolute_difference_in_changes_between_members_as_percent_of_their_mean_size": 6.2}}}, {"quantity": "the barrier to uniform reversal across the cation planes, in meV per formula unit", "methods_and_checks": ["DFT, from structures that the learned potential PET-MAD proposed. Each semilocal functional has its own relaxations, and any other method is a single point on those of r²SCAN+rVV10. A barrier is its top over the starting state, so it leaves out the larger climb from any lower structure on the way. Barriers have no measured values. The nearest checks against measurements follow, for r²SCAN+rVV10. The steepest slope of a uniform reversal's energy against its polarisation, on the route where it's least, against the coercive fields along c of (111) HfO2 films with Ce, Y or Zr: 7.7 times as large on 5 values (mark 50%). This missed our marks. Films switch by nuclei and moving walls."], "members": [{"member": "Ga", "r²SCAN+rVV10": 124.7, "r²SCAN": 138.7, "PBEsol": 129.9, "LDA": 125.1, "HSE06": 159.8}, {"member": "In", "r²SCAN+rVV10": 127.8, "r²SCAN": 140.9, "PBEsol": 133.1, "LDA": 129.3, "HSE06": 161.6}, {"member": "Sc", "r²SCAN+rVV10": 127.8, "r²SCAN": 140.6, "PBEsol": 133.1, "LDA": 129.4, "HSE06": 161.6}, {"member": "Y", "r²SCAN+rVV10": 128.0, "r²SCAN": 141.0, "PBEsol": 133.1, "LDA": 129.5, "HSE06": 161.7}, {"member": "La", "r²SCAN+rVV10": 124.8, "r²SCAN": 137.3, "PBEsol": 128.9, "LDA": 126.1, "HSE06": 157.4}, {"member": "Gd", "r²SCAN+rVV10": 126.7, "r²SCAN": 139.7, "PBEsol": 131.8, "LDA": 128.2, "HSE06": 160.4}, {"member": "Lu", "r²SCAN+rVV10": 129.1, "r²SCAN": 142.1, "PBEsol": 134.3, "LDA": 130.7, "HSE06": 162.8}], "agreement": {"margin": 2.0, "all methods": {"on_each_member's_sign": {"agree": 7, "disagree": 0}, "on_each_pair's_order": {"agree": 6, "disagree": 0, "too_close_to_tell": 15}}, "r²SCAN against r²SCAN+rVV10": {"on_each_member's_sign": {"agree": 7, "disagree": 0}, "on_each_pair's_order": {"agree": 8, "disagree": 0, "too_close_to_tell": 13}, "mean_difference": 13.1, "mean_absolute_difference_as_percent_of_the_mean_size": 10.3, "mean_absolute_difference_in_changes_between_members_as_percent_of_their_mean_size": null}, "PBEsol against r²SCAN+rVV10": {"on_each_member's_sign": {"agree": 7, "disagree": 0}, "on_each_pair's_order": {"agree": 9, "disagree": 0, "too_close_to_tell": 12}, "mean_difference": 5.04, "mean_absolute_difference_as_percent_of_the_mean_size": 4.0, "mean_absolute_difference_in_changes_between_members_as_percent_of_their_mean_size": null}, "LDA against r²SCAN+rVV10": {"on_each_member's_sign": {"agree": 7, "disagree": 0}, "on_each_pair's_order": {"agree": 9, "disagree": 0, "too_close_to_tell": 12}, "mean_difference": 1.34, "mean_absolute_difference_as_percent_of_the_mean_size": 1.1, "mean_absolute_difference_in_changes_between_members_as_percent_of_their_mean_size": null}, "HSE06 against r²SCAN+rVV10": {"on_each_member's_sign": {"agree": 7, "disagree": 0}, "on_each_pair's_order": {"agree": 6, "disagree": 0, "too_close_to_tell": 15}, "mean_difference": 33.8, "mean_absolute_difference_as_percent_of_the_mean_size": 26.6, "mean_absolute_difference_in_changes_between_members_as_percent_of_their_mean_size": null}}}, {"quantity": "the barrier on the lowest free path found, in meV per formula unit", "methods_and_checks": ["DFT, from structures that the learned potential PET-MAD proposed. Each semilocal functional has its own relaxations, and any other method is a single point on those of r²SCAN+rVV10. A barrier is its top over the starting state, so it leaves out the larger climb from any lower structure on the way. On a free path the rows of atoms needn't reverse in step, so its barrier depends on the cell's size. The main method is r²SCAN+rVV10. The other methods have only the saddle that is highest in the main one. Barriers have no measured values. The nearest checks against measurements follow, for r²SCAN+rVV10. The steepest slope of a uniform reversal's energy against its polarisation, on the route where it's least, against the coercive fields along c of (111) HfO2 films with Ce, Y or Zr: 7.7 times as large on 5 values (mark 50%). This missed our marks. Films switch by nuclei and moving walls."], "members": [{"member": "Ga", "r²SCAN+rVV10": 21.2, "r²SCAN": 19.8, "PBEsol": 22.0, "LDA": 18.5, "HSE06": 20.1}, {"member": "In", "r²SCAN+rVV10": 36.8, "r²SCAN": 35.6, "PBEsol": 35.9, "LDA": 32.4, "HSE06": 35.2}, {"member": "Sc", "r²SCAN+rVV10": 37.4, "r²SCAN": 36.4, "PBEsol": 36.7, "LDA": 32.7, "HSE06": 36.0}, {"member": "Y", "r²SCAN+rVV10": 32.5, "r²SCAN": 31.8, "PBEsol": 31.9, "LDA": 27.9, "HSE06": 31.7}, {"member": "La", "r²SCAN+rVV10": 30.2, "r²SCAN": 29.2, "PBEsol": 29.5, "LDA": 25.4, "HSE06": 29.3}, {"member": "Gd", "r²SCAN+rVV10": 31.7, "r²SCAN": 31.0, "PBEsol": 31.2, "LDA": 27.1, "HSE06": 30.7}, {"member": "Lu", "r²SCAN+rVV10": 35.1, "r²SCAN": 34.3, "PBEsol": 34.5, "LDA": 30.8, "HSE06": 33.7}], "agreement": {"margin": 2.0, "all methods": {"on_each_member's_sign": {"agree": 7, "disagree": 0}, "on_each_pair's_order": {"agree": 15, "disagree": 0, "too_close_to_tell": 6}}, "r²SCAN against r²SCAN+rVV10": {"on_each_member's_sign": {"agree": 7, "disagree": 0}, "on_each_pair's_order": {"agree": 17, "disagree": 0, "too_close_to_tell": 4}, "mean_difference": -0.971, "mean_absolute_difference_as_percent_of_the_mean_size": 3.0, "mean_absolute_difference_in_changes_between_members_as_percent_of_their_mean_size": 5.1}, "PBEsol against r²SCAN+rVV10": {"on_each_member's_sign": {"agree": 7, "disagree": 0}, "on_each_pair's_order": {"agree": 17, "disagree": 0, "too_close_to_tell": 4}, "mean_difference": -0.457, "mean_absolute_difference_as_percent_of_the_mean_size": 2.1, "mean_absolute_difference_in_changes_between_members_as_percent_of_their_mean_size": 8.6}, "LDA against r²SCAN+rVV10": {"on_each_member's_sign": {"agree": 7, "disagree": 0}, "on_each_pair's_order": {"agree": 16, "disagree": 0, "too_close_to_tell": 5}, "mean_difference": -4.3, "mean_absolute_difference_as_percent_of_the_mean_size": 13.4, "mean_absolute_difference_in_changes_between_members_as_percent_of_their_mean_size": 11.2}, "HSE06 against r²SCAN+rVV10": {"on_each_member's_sign": {"agree": 7, "disagree": 0}, "on_each_pair's_order": {"agree": 16, "disagree": 0, "too_close_to_tell": 5}, "mean_difference": -1.17, "mean_absolute_difference_as_percent_of_the_mean_size": 3.6, "mean_absolute_difference_in_changes_between_members_as_percent_of_their_mean_size": 5.8}}}, {"quantity": "the polarisation that reverses by the tetragonal structure, in μC/cm²", "methods_and_checks": ["DFT, from structures that the learned potential PET-MAD proposed. Each semilocal functional has its own relaxations, and any other method is a single point on those of r²SCAN+rVV10. The nearest checks against measurements follow, for r²SCAN+rVV10. The polarisation by the tetragonal route, against spontaneous ones inferred from Y-doped HfO2 films: 12% off on 3 values (mark 20%). This met our marks. That polarisation, against √3 times the remanent one of (111) HfO2 films with Ce, Y or Zr: 2.1 times as large on 5 values (mark 20%); the changes are 46% off; 2 of 2 go the right way. This missed our marks. A remanent value counts only the part of a film that is polar and switches."], "members": [{"member": "Ga", "r²SCAN+rVV10": 51.2, "r²SCAN": 48.8, "PBEsol": 52.1, "LDA": 54.6}, {"member": "In", "r²SCAN+rVV10": 53.5, "r²SCAN": 51.3, "PBEsol": 54.2, "LDA": 56.4}, {"member": "Sc", "r²SCAN+rVV10": 53.7, "r²SCAN": 51.6, "PBEsol": 54.5, "LDA": 56.6}, {"member": "Y", "r²SCAN+rVV10": 53.3, "r²SCAN": 51.2, "PBEsol": 54.1, "LDA": 56.3}, {"member": "La", "r²SCAN+rVV10": 52.6, "r²SCAN": 50.3, "PBEsol": 53.3, "LDA": 55.5}, {"member": "Gd", "r²SCAN+rVV10": 53.4, "r²SCAN": 51.1, "PBEsol": 54.1, "LDA": 56.2}, {"member": "Lu", "r²SCAN+rVV10": 53.6, "r²SCAN": 51.5, "PBEsol": 54.3, "LDA": 56.5}], "agreement": {"margin": 0.3, "all methods": {"on_each_member's_sign": {"agree": 7, "disagree": 0}, "on_each_pair's_order": {"agree": 11, "disagree": 0, "too_close_to_tell": 10}}, "r²SCAN against r²SCAN+rVV10": {"on_each_member's_sign": {"agree": 7, "disagree": 0}, "on_each_pair's_order": {"agree": 12, "disagree": 0, "too_close_to_tell": 9}, "mean_difference": -2.21, "mean_absolute_difference_as_percent_of_the_mean_size": 4.2, "mean_absolute_difference_in_changes_between_members_as_percent_of_their_mean_size": 15.5}, "PBEsol against r²SCAN+rVV10": {"on_each_member's_sign": {"agree": 7, "disagree": 0}, "on_each_pair's_order": {"agree": 12, "disagree": 0, "too_close_to_tell": 9}, "mean_difference": 0.757, "mean_absolute_difference_as_percent_of_the_mean_size": 1.4, "mean_absolute_difference_in_changes_between_members_as_percent_of_their_mean_size": 9.3}, "LDA against r²SCAN+rVV10": {"on_each_member's_sign": {"agree": 7, "disagree": 0}, "on_each_pair's_order": {"agree": 11, "disagree": 0, "too_close_to_tell": 10}, "mean_difference": 2.97, "mean_absolute_difference_as_percent_of_the_mean_size": 5.6, "mean_absolute_difference_in_changes_between_members_as_percent_of_their_mean_size": 20.6}}}, {"quantity": "the polarisation that reverses across the cation planes, in μC/cm²", "methods_and_checks": ["DFT, from structures that the learned potential PET-MAD proposed. Each semilocal functional has its own relaxations, and any other method is a single point on those of r²SCAN+rVV10. The nearest checks against measurements follow, for r²SCAN+rVV10. The polarisation by the tetragonal route, against spontaneous ones inferred from Y-doped HfO2 films: 12% off on 3 values (mark 20%). This met our marks. That polarisation, against √3 times the remanent one of (111) HfO2 films with Ce, Y or Zr: 2.1 times as large on 5 values (mark 20%); the changes are 46% off; 2 of 2 go the right way. This missed our marks. A remanent value counts only the part of a film that is polar and switches."], "members": [{"member": "Ga", "r²SCAN+rVV10": 69.4, "r²SCAN": 71.1, "PBEsol": 69.0, "LDA": 68.5}, {"member": "In", "r²SCAN+rVV10": 66.8, "r²SCAN": 68.3, "PBEsol": 66.5, "LDA": 66.3}, {"member": "Sc", "r²SCAN+rVV10": 66.8, "r²SCAN": 68.2, "PBEsol": 66.5, "LDA": 66.3}, {"member": "Y", "r²SCAN+rVV10": 66.7, "r²SCAN": 68.2, "PBEsol": 66.4, "LDA": 66.2}, {"member": "La", "r²SCAN+rVV10": 66.8, "r²SCAN": 68.5, "PBEsol": 66.7, "LDA": 66.4}, {"member": "Gd", "r²SCAN+rVV10": 66.4, "r²SCAN": 68.1, "PBEsol": 66.3, "LDA": 66.1}, {"member": "Lu", "r²SCAN+rVV10": 66.6, "r²SCAN": 68.0, "PBEsol": 66.3, "LDA": 66.1}], "agreement": {"margin": 0.3, "all methods": {"on_each_member's_sign": {"agree": 7, "disagree": 0}, "on_each_pair's_order": {"agree": 6, "disagree": 0, "too_close_to_tell": 15}}, "r²SCAN against r²SCAN+rVV10": {"on_each_member's_sign": {"agree": 7, "disagree": 0}, "on_each_pair's_order": {"agree": 7, "disagree": 0, "too_close_to_tell": 14}, "mean_difference": 1.56, "mean_absolute_difference_as_percent_of_the_mean_size": 2.3, "mean_absolute_difference_in_changes_between_members_as_percent_of_their_mean_size": 17.9}, "PBEsol against r²SCAN+rVV10": {"on_each_member's_sign": {"agree": 7, "disagree": 0}, "on_each_pair's_order": {"agree": 7, "disagree": 0, "too_close_to_tell": 14}, "mean_difference": -0.257, "mean_absolute_difference_as_percent_of_the_mean_size": 0.4, "mean_absolute_difference_in_changes_between_members_as_percent_of_their_mean_size": 13.7}, "LDA against r²SCAN+rVV10": {"on_each_member's_sign": {"agree": 7, "disagree": 0}, "on_each_pair's_order": {"agree": 6, "disagree": 0, "too_close_to_tell": 15}, "mean_difference": -0.514, "mean_absolute_difference_as_percent_of_the_mean_size": 0.8, "mean_absolute_difference_in_changes_between_members_as_percent_of_their_mean_size": 21.1}}}]}